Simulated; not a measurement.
{"formula": "SrGeF4", "space_group": "P4/nmm", "property": "band gap", "method": {"name": "HSE06, without phonons or spin–orbit coupling, but for the values that name the coupling", "program": "dft"}, "values": {"band_gap_eV": 5.32, "gap_type": "direct", "valence_top_at": "M", "conduction_bottom_at": "M", "least_direct_gap_eV": 5.32, "band_gap_with_spin_orbit_eV": 5.31}, "structure": {"origin_choice": 2, "cell": {"a": 4.139, "c": 9.845}, "sites": [["Sr", "2c", 0.25, 0.25, 0.1365], ["Ge", "2c", 0.25, 0.25, 0.6253], ["F", "2a", 0.75, 0.25, 0], ["F", "2c", 0.25, 0.25, 0.8145], ["F", "4f", 0.75, 0.25, 0.3205]], "relaxed_in": "r²SCAN+rVV10", "starting_structure": "a guess, made by putting other elements into a known structure and scaling its cell"}, "ground_state": {"method": "r²SCAN+rVV10", "program": "dft", "energy_above_hull_meV_per_atom": 86, "band_gap_eV": 4.58, "magnetic_order": "none"}, "notes_on_the_results": {"notes": ["The gap with spin–orbit coupling is HSE06's, less the 0.01 eV that the coupling takes from the gap in r²SCAN on this structure."], "on_the_method": {"known_error": "In our tests on ten ionic halides to which it gave 4 to 6 eV, HSE06 was 1.1 to 2.6 eV narrower than the measured band gap."}}, "run_times": {"this_property": ["HSE06 single point with band energies (12 atoms, 36 k-points, bands at 3 k-points): 12 s on 16 vCPUs (AMD EPYC).", "r²SCAN single point, 2 runs (12 atoms): 6 s (64 k-points) and 8 s (256 k-points) on 4 vCPUs (AMD EPYC).", "r²SCAN single point with band energies, 4 runs (12 atoms, 64 k-points): from 7 s (bands at 17 k-points) to 11 s (bands at 59 k-points) on 4 vCPUs (AMD EPYC), summing to 33 s.", "r²SCAN+SOC single point with band energies (12 atoms, 64 k-points, with a search for the band edges over many further k-points): 10 s on 16 vCPUs (AMD EPYC).", "Together these used 9.0 vCPU-minutes.", "Of these, the runs added for a study of the band edges with spin–orbit coupling (methods run: r²SCAN, r²SCAN+SOC) used 5.8 vCPU-minutes.", "A calculation may also rest on runs that weren't added for it."]}}